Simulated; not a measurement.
{"formula": "V4Mo4Cr", "space_group": "I4/mmm", "property": "magnetic ground state among collinear orders", "method": {"name": "r²SCAN", "program": "dft", "known_error": "On metals of V to Ni other than oxides and halides in our tests, it told rightly whether a magnet has a net moment or is an antiferromagnet in 82 of 96, made strong magnets' net moments 14% too large on average, and gave moments to 13 of 22 that have no magnetic order. Its competing phases and elements may have used any of our builds. Put on one zero, their energies agreed within 0.13 meV per atom in nine of ten, but about one magnetic run in fifty ended in another state."}, "notes": ["The moments are spins alone, and a site's is that within a sphere whose radius is about 0.4 of its atom's shortest bond.", "The polarisation is averaged over about 0.1 eV.", "Moments that are too large can reverse the polarisation's sign, as they do in iron.", "r²SCAN puts the magnetic metals Cr, Fe and Co too low in energy beside many of their compounds, so one that has been made can seem unstable, most of all where that element is among its competing phases.", "In our tests r²SCAN made most magnetic metals' net moments too large, a few by over half. A weak moment can be several times too large, and even a large one may not be real."], "caution": "Some of these results are doubtful; see the notes after them.", "structure": {"cell": {"a": 9.123, "c": 3.055}, "sites": [["V", "8h", 0.3368, 0.3368, 0], ["Mo", "8i", 0.3279, 0, 0], ["Cr", "2a", 0, 0, 0]], "relaxed_in": "r²SCAN", "starting_structure": "a calculated one from the Alexandria database"}, "values": {"magnetic_order": "ferrimagnetic", "kind_of_order_is_decided_in_this_method": false, "net_moment_μB_per_formula_unit": 0.02, "magnetisation_T": 0.002, "site_moments_μB": {"V": 0.44, "Mo": -0.09, "Cr": -1.47}, "spin_polarisation_at_fermi_level_percent": 10, "list_of_orders": [{"order": "parallel spins on Cr with V opposed", "energy_meV_per_magnetic_atom": -37}, {"order": "parallel spins on Cr with V opposed (0.3 μB on V)", "energy_meV_per_magnetic_atom": -35}, {"order": "spins opposed in all of the Cr–V pairs at 2.58 Å, 1/4 of the V–V pairs at 2.73 Å and none of the Cr–Cr pairs at 3.04 Å", "energy_meV_per_magnetic_atom": -31}, {"order": "no moments", "energy_meV_per_magnetic_atom": 0}]}, "ground_state": {"method": "r²SCAN", "program": "dft", "energy_above_hull_meV_per_atom": 46}, "notes_on_the_results": {"notes": ["By their coarse meshes of k-points, the list's energies can be several meV off.", "The magnetic order is undecided, since the lowest states are too close to rank with confidence. The values are for one of them.", "This is the lowest state found from 13 collinear starts. The list's distances and energies, per Cr, are from rougher runs with fewer k-points, on the structure relaxed from parallel spins. With the two compared states relaxed and with the full k-points, the best other state whose large spins aren't parallel lies 3.8 meV per Cr higher. The list leaves out further states, from −26 up."]}}